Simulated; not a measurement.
{"formula": "ErCuW2O8", "space_group": "P-1", "property": "dielectric response", "method": {"name": "r²SCAN perturbation theory, at 0 K", "program": "our DFT code", "known_error": "In our tests against measurements, in r²SCAN, electronic permittivities over 5, in transition metals' compounds, were typically 16% too high (12 crystals), and static ones under 20 in those compounds were 13% off (10, mostly measured at room temperature); in oxides with 4f in the core, three electronic ones were within 7% and four static ones under 30 were 1 to 22% off."}, "notes": ["In our tests on crystals that have gaps under 1.5 eV and no Pb or Bi, the electronic permittivity was up to 40% off.", "Our six compounds of Cu had electronic permittivities 15 to 38% too high.", "The indices and the reflectance, at normal incidence, hold well below the gap and above the vibrations, and the polarisability is by Clausius and Mossotti's relation. A single permittivity is a mean over directions, and the single index and the reflectance follow from the mean electronic permittivity. The principal indices are listed lowest first, and the birefringence is their spread.", "Tensors have x along a and y in the plane of a and b, and a Born tensor is that of the atom at its site's listed position, with a row for each direction of the field. An element's sites are numbered in the structure's order.", "The listed frequencies are harmonic, at Γ and transverse, with each degenerate set given once. Stability away from Γ wasn't calculated.", "The values leave out spin–orbit coupling.", "The remaining notes are on the crystal's structure and ground state.", "Er is calculated as trivalent, with its 4f electrons held in the core, so their moment and levels are left out. Its PAW file is pslibrary's, regenerated with an added f projector that was set by agreement with VASP.", "r²SCAN binds monovalent Cu in oxides too weakly against divalent Cu and the metal, by about 0.1 eV for each Cu atom in our test against measurement. So it makes Cu₂O unstable against CuO and Cu, though the real one is stable.", "r²SCAN puts Cu's and Ag's filled d levels too high, so such a compound's gap is typically 0.8 to 1.5 eV too narrow, and can close.", "The ground state's values with spin–orbit coupling are our DFT code's without it, plus the changes that VASP finds in r²SCAN, since our DFT code can't add it with our PAW files that hold 4f electrons in the core."], "caution": "Some of these results are doubtful; see the notes after them.", "structure": {"cell": {"a": 5, "b": 5.997, "c": 5.982, "alpha": 109.71, "beta": 91.67, "gamma": 113.66}, "sites": [["Er", "1a", 0, 0, 0], ["Cu", "1f", 0.5, 0, 0.5], ["W", "2i", 0.2437, 0.4808, 0.6731], ["O", "2i", 0.0054, 0.2538, 0.7901], ["O", "2i", 0.0334, 0.6953, 0.6705], ["O", "2i", 0.4554, 0.2955, 0.525], ["O", "2i", 0.4869, 0.2628, 0.0689]], "relaxed_in": "r²SCAN", "starting_structure": "a calculated one from the Materials Project"}, "values": {"static_permittivity": 17.9, "electronic_permittivity": 5.15, "ionic_permittivity": 12.8, "refractive_index": 2.27, "principal_refractive_indices": [2.063, 2.301, 2.43], "birefringence": 0.367, "reflectance_below_the_gap": 0.151, "electronic_polarisability_Å3_per_formula_unit": 21.0, "static_permittivity_tensor": [[22.3, 3.7, 2.1], [3.7, 14.7, 2.9], [2.1, 2.9, 16.9]], "electronic_permittivity_tensor": [[5.66, -0.29, -0.07], [-0.29, 5.34, 0.46], [-0.07, 0.46, 4.45]], "born_charges_e": [{"site": "Er", "mean": 4.84, "tensor": [[4.01, 0.72, -0.85], [0.37, 5.64, 0.31], [0.79, 0.62, 4.89]]}, {"site": "Cu", "mean": 0.75, "tensor": [[0.77, 0.73, 0.18], [0.36, 0.77, 0.13], [0.21, -0.14, 0.71]]}, {"site": "W", "mean": 5.81, "tensor": [[6.7, 0.15, 0.07], [-0.23, 5.34, 0.28], [-0.22, -0.08, 5.4]]}, {"site": "O1", "mean": -2.06, "tensor": [[-1.4, -1.01, 0.4], [-0.43, -3.18, 1.1], [0.16, 1.36, -1.59]]}, {"site": "O2", "mean": -2.55, "tensor": [[-3.2, 1.19, -0.5], [1.24, -1.94, -0.36], [-0.1, -0.32, -2.52]]}, {"site": "O3", "mean": -1.81, "tensor": [[-2.61, -0.12, 1.09], [0.09, -1.41, -0.02], [0.84, 0.18, -1.4]]}, {"site": "O4", "mean": -2.19, "tensor": [[-1.88, -0.94, -0.72], [-1.04, -2.01, -1.21], [-1.18, -1.38, -2.68]]}], "infrared_active_frequencies_cm-1": [41, 78, 97, 133, 140, 212, 219, 250, 270, 296, 328, 401, 422, 454, 569, 761, 794, 873], "permittivity_that_each_adds": [2.28, 1.75, 0.12, 1.84, 0.94, 0.53, 0.7, 0.4, 0.23, 1.09, 0.41, 0.09, 0.6, 0.35, 0.69, 0.23, 0.49, 0.08], "other_optical_frequencies_cm-1": [111, 143, 154, 228, 230, 256, 314, 350, 389, 480, 541, 667, 794, 802, 915], "highest_polar_longitudinal_frequency_cm-1": 915}, "ground_state": {"method": "r²SCAN", "program": "our DFT code", "energy_above_hull_meV_per_atom": 23, "magnetic_order_without_4f_moments": "none"}, "notes_on_the_results": {"notes": ["The least direct gap is only 1.48 eV in r²SCAN, whose gaps are usually too narrow, so the electronic permittivity and the figures that grow with it may be too large. In our tests r²SCAN's ε∞ was 7% above measurement in GaAs, but 29% in Cu₂O, whose band edge has d states.", "Of the 12.8 that the ions add to the mean permittivity, 2.28 comes from the vibration at 41 cm⁻¹ (kinetic energy 88% Cu), 1.84 from that at 133 cm⁻¹ (65% Er, 15% W and 15% O) and 1.75 from that at 78 cm⁻¹ (59% Er, 20% O and 18% W). The polar vibrations' mean frequency, weighted by what each adds and taken over inverse squares, is 83 cm⁻¹.", "The lowest optical vibration's kinetic energy is 88% Cu, and the highest one's 97% O.", "The structure's symmetry forbids piezoelectricity.", "The remaining notes are on the crystal's structure and ground state.", "Another structure of this formula, one from the Materials Project in space group P2/c, lies 9 meV per atom below the crystal."]}, "run_times": {"this_property": ["Our DFT code, r²SCAN DFPT Γ-point phonons, permittivity and Born charges with their ground state (12 atoms, 175 k-points, 288-point k-mesh for the field's response in a reduced basis, 640-point k-mesh for the sum of the electric susceptibility): 12 min on 16 vCPUs (AMD EPYC)."]}}